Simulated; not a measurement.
{"formula": "CuBe", "space_group": "Pm-3m", "property": "optical response and colour of a metal", "method": {"name": "r²SCAN", "program": "dft", "known_error": "In our tests on 21 metals, its reflectance near 633 nm missed the measured one by 4 percentage points in the median, but by 19 to 28 in copper, TiN and AuAl₂, and in an earlier test by 38 in VN."}, "notes": ["The spectrum is that of independent particles, without local fields or spin–orbit coupling. The free electrons' damping isn't calculated, but taken as 0.1 eV. The transitions between bands are smeared by 0.1 eV, and their lifetimes, which would smooth peaks and dips, are left out.", "A reflectance is a flat surface's at normal incidence, and the colour is that of its mirror reflection in daylight. They and ε are means over polarisations. The film is free-standing and has that mean ε, and the sunlight is AM1.5G. The sphere is far smaller than the wavelength, and a value for a range is a mean over photon energy.", "r²SCAN puts the filled d bands of Cu too high, so any transitions from them begin too low, in a true metal by some tenths of an eV.", "The lowest plasmon is taken as the first energy at which ε₁ rises through zero with an ε₂ under 2, or under 5 if that zero is sharp. The strongest peak of energy loss can lie far higher."], "structure": {"cell": {"a": 2.673}, "sites": [["Cu", "1a", 0, 0, 0], ["Be", "1b", 0.5, 0.5, 0.5]], "relaxed_in": "r²SCAN", "starting_structure": "a measured one from the Crystallography Open Database"}, "values": {"unscreened_plasma_energy_of_free_electrons_eV": 9.73, "lowest_plasmon_eV": 3.24, "interband_onset_eV": null, "width_of_clear_window_above_plasmon_eV": 0.0, "reflectance_percent": {"450 nm": 83, "550 nm": 96, "633 nm": 96, "650 nm": 97}, "permittivity_at_633_nm": {"ε1": -19, "ε2": 1.5}, "interband_ε2": {"0.5 eV": 21, "0.75 eV": 4.4, "1 eV": 1.7, "1.25 eV": 0.92, "1.5 eV": 0.56, "2 eV": 0.27, "3 eV": 1.1, "5 eV": 12}, "plasmonic_quality_−ε1/ε2_at_633_nm": 12, "colour_CIELAB": {"L*": 98, "a*": -4, "b*": 9, "C*": 10}, "sunlight_absorbed_by_an_opaque_piece_percent": 9, "daylight_through_a_10_nm_film_percent": 58, "absorption_of_a_small_sphere_in_water_um2_per_um3": {"400 to 700 nm": 54, "700 to 1350 nm": 0.39}, "mean_interband_ε2_from_800_to_2500_nm": 3.7}, "ground_state": {"method": "r²SCAN", "program": "dft", "energy_above_hull_meV_per_atom": 0, "magnetic_order": "none"}, "notes_on_the_results": {"notes": ["With the transitions between bands, the lowest plasmon lies at 3.24 eV, where the mean ε₁ rises through zero and ε₂, with the free electrons' part, is 1.7.", "Up to 8 eV, the mean ε₂ of the transitions between bands has a local peak of 12 at 5.0 eV. It is already over 1 at 0.3 eV, the lowest energy that is looked at, so no onset is given. But it falls under 1 higher up. Counting only energies below 5 eV, it stays there longest from 1.22 eV, and that stretch ends at 2.92 eV. It is over 1 at the plasmon, so no clear window, in which it would stay under 1, opens there.", "Between 0.5 and 5 eV, a small sphere of it in water absorbs with its most prominent peak at 2.83 eV, where its cross-section for each volume is 243 μm² per μm³ and ε is −3.7 + 1.2i. The sphere's plasmon needs ε₁ near −3.5 and a small ε₂."]}, "run_times": {"this_property": ["r²SCAN single point with independent-particle optics (2 atoms, 3,456 k-points, 8 empty bands): 26 s on 4 vCPUs (AMD EPYC)."]}}